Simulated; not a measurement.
{"reaction": "AlH2(vinyl) → AlH3 + C2H2", "what": "β-Hydride elimination from vinyl in dihydrido(vinyl)aluminium, in the gas", "ligands": {"vinyl": "vinyl"}, "about": "Each species is calculated as one uncharged molecule in vacuum, in its lowest form found, whatever its form in a real solid, liquid or vapour. Molecules are chosen to fill series, and some have never been made.", "series": ["β-Hydride elimination from vinyl in MH2(vinyl), in the gas", "β-Hydride elimination from X in AlH2X, in the gas", "β-Hydride elimination from vinyl in Al(vinyl)Z2, in the gas"], "method": {"program": "The DFT code, in Gaussian basis sets, with all electrons and scalar relativity (X2C).", "structures": "Shapes, conformers and spins were searched with the learned potential OrbMol-v2. The lowest few of each spin were then relaxed in PBE0-D3(BJ), which also gave the harmonic vibrations. That used x2c-TZVPPall on C and H, and the energies' basis on other atoms.", "energies": "Single points on those structures, each with a search for lower electronic states, in x2c-TZVPPall (quadruple zeta from K on) with added diffuse functions, and with no counterpoise correction. Open shells are unrestricted, and so is a singlet where that lowers it. Each species has the spin that is lowest in ωB97M-V, which is the main method. ωB97M(2) is a double hybrid.", "CCSD(T)": "On restricted Hartree–Fock orbitals, in x2c-TZVPPall, plus MP2's change on going to x2c-QZVPPall with added diffuse functions. Hf to Hg instead have cc-pwCVTZ-PP and cc-pwCVQZ-PP, with core potentials. The valence is correlated, with any shells just under it, and the rest is frozen. It isn't extrapolated to a complete basis.", "thermal_terms": "An ideal gas at 1 bar, of rigid rotors with PBE0-D3(BJ)'s unscaled harmonic vibrations. The entropy of modes under about 100 cm⁻¹ is damped by Grimme's formula. Only one conformer counts, so entropies and free energies of floppy molecules are rough. All the methods share these terms, and the spin–orbit shift.", "charges_and_bond_orders": "Intrinsic charges and spin populations come from the DFT code's own form of intrinsic atomic orbitals, and bond orders are Wiberg–Mayer indices in similar orbitals.", "spin_orbit_coupling": "Only degenerate radicals' first-order lowering is counted, from their PBE0 orbitals, or for a free atom from the DFT code's built-in PBE atom."}, "check_against_measurements": "This kind of step is unchecked, as the check had no such case. On 16 measured enthalpies of reductive elimination (of H2, CH4, SiH4 or a halogen, mostly from groups 13 and 14), ωB97M-V is off by a mean of 11 kJ/mol (3.7%), and passes the marks that were set beforehand.", "check_of_the_search": "Of 139 random reactions that were searched again, with 2.5 times the effort and other random starts, 0 of 263 species and 2 of 32 saddles came out over 4 kJ/mol lower. The largest fall in a barrier was 41 kJ/mol (13%). The reaction enthalpies moved by a mean of 0.1 kJ/mol (0.04%). That leaves out 1 whose repeat hadn't ended.", "products_less_reactants": {"enthalpy_at_298_K_kJ_per_mol": {"ωB97M-V": 185.1, "PBE0-D3(BJ)": 204.5, "r²SCAN-D4": 197.1, "ωB97M(2)": 180.0, "CCSD(T)": 177.8}, "agreement": "The 5 values agree on its sign. They span 27 kJ/mol, or 14% of ωB97M-V's.", "its_parts_kJ_per_mol": {"ωB97M-V electronic energy": 204.6, "spin–orbit shift": 0.0, "PBE0-D3(BJ) zero-point energy": -24.3, "heating to 298 K": 4.8}, "PBE0-D3(BJ)_entropy_at_298_K_J_per_mol_K": 119, "ωB97M-V_Gibbs_energy_at_1_bar_kJ_per_mol": {"298 K": 149, "500 K": 125, "700 K": 100}, "D3(BJ)_dispersion's_part_of_PBE0's_value_kJ_per_mol": 5.4}, "barrier": {"path": "One step, in the reactant's spin, in which a hydrogen moves from the ligand's β carbon to the centre, through a four-membered ring. No other mechanism was searched, and one may be faster.", "search": "It's the lowest found in 16 tries with the learned potential OrbMol-v2, refined in PBE0-D3(BJ). It was followed downhill to both sides in PBE0-D3(BJ) too.", "check_against_measurements": "This reaction counts as unchecked, as the check had too few cases like it. A check on 9 measured activation energies (of β-hydride elimination from alkyls of B, Al and Ga, and of the decay of SiH4, Si2H6 and GeH4) missed its marks, as only 5 gave a saddle in PBE0. With ωB97M-V added for such saddles, 9 of the same cases give one, and ωB97M-V is off by a mean of 10 kJ/mol (6.3%), and most on Si2H6, whose saddle lies under its products. Its changes between like molecules are 83% off, and too few are clear for a verdict.", "notes": ["In enthalpy the saddle lies below the separate products, so parting those takes more than this barrier."], "from_the_separate_reactants_to_the_saddle_without_tunnelling": {"enthalpy_at_298_K_kJ_per_mol": {"ωB97M-V": 182.5, "PBE0-D3(BJ)": 181.7, "r²SCAN-D4": 169.2, "ωB97M(2)": 186.8, "CCSD(T)": 186.0}, "agreement": "The 5 values agree on its sign. They span 18 kJ/mol, or 10% of ωB97M-V's.", "its_parts_kJ_per_mol": {"ωB97M-V electronic energy": 200.2, "spin–orbit shift": 0.0, "PBE0-D3(BJ) zero-point energy": -16.9, "heating to 298 K": -0.8}, "PBE0-D3(BJ)_entropy_at_298_K_J_per_mol_K": -8, "ωB97M-V_Gibbs_energy_at_1_bar_kJ_per_mol": {"298 K": 185, "500 K": 186, "700 K": 187}, "D3(BJ)_dispersion's_part_of_PBE0's_value_kJ_per_mol": -0.6}, "saddle_in_PBE0-D3(BJ)": {"imaginary_wavenumber_cm⁻¹": 674, "breaking": [{"bond": "C–H", "length_Å": 1.89, "order": 0.19}, {"bond": "Al–C", "length_Å": 2.135, "order": 0.4}], "forming": [{"bond": "Al–H", "length_Å": 1.639, "order": 0.65}], "moving_hydrogen's_intrinsic_charge_e": -0.18, "centre's_intrinsic_charge_e": 0.62, "atoms_Å": "Al 0.000 0.000 0.000; H -0.945 -1.266 -0.118; H -0.464 1.515 -0.030; C 1.969 -0.374 1.069; C 1.029 -0.236 1.856; H 1.444 -0.226 -0.741; H 2.944 -0.530 0.662; H 0.607 -0.194 2.838"}}, "rates": {"method": "Transition-state theory for this one path, with no tunnelling or recrossing. It's capped where the step or its reverse would outrun the collisions of hard spheres 5 Å across. It's the forward rate alone, in the high-pressure limit, so a small molecule at a reactor's pressure can be far slower, and a surface far faster. The rates aren't checked against measurements, and an error of 10 kJ/mol changes one 8-fold at 300 °C. The methods share their entropies, whose error can be tenfold too, and isn't in the spread.", "200 °C": {"log10_of_the_rate_per_s": {"ωB97M-V": -7.6, "PBE0-D3(BJ)": -7.5, "r²SCAN-D4": -6.1, "ωB97M(2)": -8.0, "CCSD(T)": -7.9}, "spread_across_methods_in_powers_of_ten": 2.0, "in_ωB97M-V": {"set_by": "the saddle", "ΔH_kJ_per_mol": 183, "log10_of_the_prefactor_of_exp(−ΔH/RT)_per_s": 12.7}}, "300 °C": {"log10_of_the_rate_per_s": {"ωB97M-V": -3.9, "PBE0-D3(BJ)": -3.8, "r²SCAN-D4": -2.7, "ωB97M(2)": -4.3, "CCSD(T)": -4.2}, "spread_across_methods_in_powers_of_ten": 1.6, "in_ωB97M-V": {"set_by": "the saddle", "ΔH_kJ_per_mol": 183, "log10_of_the_prefactor_of_exp(−ΔH/RT)_per_s": 12.8}}, "400 °C": {"log10_of_the_rate_per_s": {"ωB97M-V": -1.4, "PBE0-D3(BJ)": -1.3, "r²SCAN-D4": -0.3, "ωB97M(2)": -1.7, "CCSD(T)": -1.6}, "spread_across_methods_in_powers_of_ten": 1.4, "in_ωB97M-V": {"set_by": "the saddle", "ΔH_kJ_per_mol": 184, "log10_of_the_prefactor_of_exp(−ΔH/RT)_per_s": 12.9}}}, "species": [{"species": "AlH2(vinyl)", "name": "dihydrido(vinyl)aluminium", "formula": "C2H5Al", "spin": "singlet", "starts_relaxed": {"by the learned potential": 32, "by DFT, until clearly higher": 3}, "in_PBE0-D3(BJ)": {"bonds_to_the_centre": [{"ligand": "H", "count": 2, "distances_Å": {"Al–H": 1.586}, "bond_order": 0.92, "relaxed_force_constant_N_per_m": 210, "ligand's_intrinsic_charge_e": -0.23}, {"ligand": "vinyl", "count": 1, "distances_Å": {"Al–C": 1.937}, "bond_order": 0.86, "relaxed_force_constant_N_per_m": 251, "ligand's_intrinsic_charge_e": -0.34}], "angles_degrees": {"C–Al–H": [117, 122], "H–Al–H": [121]}, "centre's_charge_e": {"intrinsic": 0.81, "Bader": 2.25}, "dipole_moment_D": 0.86, "highest_filled_level_eV": -8.1, "orbital_gap_eV": 6.42, "zero_point_energy_kJ_per_mol": 143.9, "entropy_at_298_K_J_per_mol_K": 288, "strongest_harmonic_infrared_bands_[cm⁻¹,km/mol]": [[519, 76], [623, 245], [781, 288], [1023, 36], [1914, 395]], "atoms_Å": "Al 0.000 0.000 0.000; H -1.376 -0.580 0.535; H 0.072 0.838 -1.346; C 2.799 0.234 0.448; C 1.668 -0.273 0.946; H 2.811 0.800 -0.482; H 3.767 0.114 0.931; H 1.748 -0.827 1.880"}}, {"species": "AlH3", "name": "aluminium trihydride", "formula": "H3Al", "spin": "singlet", "starts_relaxed": {"by the learned potential": 16, "by DFT, until clearly higher": 3}, "in_PBE0-D3(BJ)": {"bonds_to_the_centre": [{"ligand": "H", "count": 3, "distances_Å": {"Al–H": 1.584}, "bond_order": 0.93, "relaxed_force_constant_N_per_m": 212, "ligand's_intrinsic_charge_e": -0.23}], "angles_degrees": {"H–Al–H": [120]}, "centre's_charge_e": {"intrinsic": 0.7, "Bader": 2.22}, "dipole_moment_D": 0.0, "highest_filled_level_eV": -8.57, "orbital_gap_eV": 6.8, "zero_point_energy_kJ_per_mol": 48.1, "entropy_at_298_K_J_per_mol_K": 208, "strongest_harmonic_infrared_bands_[cm⁻¹,km/mol]": [[702, 324], [785, 414], [1927, 516]], "atoms_Å": "Al 0.000 0.000 0.000; H 0.311 0.949 -1.230; H 1.128 -0.303 1.071; H -1.438 -0.645 0.160"}}, {"species": "C2H2", "name": "acetylene", "formula": "C2H2", "smiles": "C#C", "spin": "singlet"}], "run_times": ["search over shapes, conformers and spins, with the learned potential OrbMol-v2, 3 runs (4 to 8 atoms): 11 to 67 s each on 4 vCPUs (AMD EPYC, Intel Xeon).", "PBE0-D3(BJ) relaxations and vibrations, in the DFT code, 3 runs (4 to 8 atoms): 8 to 93 s each on 4 vCPUs (AMD EPYC).", "single points in four functionals, with PBE0's charges and bond orders, in the DFT code, 4 runs (4 to 8 atoms): 12 to 46 s each on 4 vCPUs (AMD EPYC).", "CCSD(T) in a triple-zeta basis, and MP2 in a quadruple-zeta one, in the DFT code, 2 runs (8 atoms): 12 to 14 s each on 8 vCPUs (AMD EPYC).", "CCSD(T) in a triple-zeta basis, and MP2 in a quadruple-zeta one, in the DFT code, 2 runs (4 atoms): 5 to 8 s each on 4 vCPUs (AMD EPYC).", "search for the saddle point, with the learned potential OrbMol-v2 (8 atoms): 61 s on 4 vCPUs (AMD EPYC).", "PBE0-D3(BJ) saddle search and vibrations, in the DFT code (8 atoms): 91 s on 4 vCPUs (AMD EPYC)."]}